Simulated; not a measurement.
{"title": "Diffusion of Mn through Mo₃Al, by Mo vacancies", "series": ["Guests in Mo₃Al, on the Mo site", "Mn in intermetallic compounds, on a host atom's site"], "method": "Plane-wave PAW DFT in our DFT code, in a neutral periodic cell of the ideal crystal, of fixed size, at 0 K, with no zero-point energy or spin–orbit coupling. The learned potential PET-MAD-S 1.6 proposed starting structures, and gives none of the values. r²SCAN relaxed them with quicker settings: a 2×2×2 k-mesh, a smearing of 0.2 eV, coarser grids, larger cores for a host's late metals, and plane waves that fade out around 390 eV. r²SCAN's energies are single points at those structures, on a 5×5×5 mesh (interpolated from a coarser one) with that cutoff at 510 eV and a search for lower electronic and magnetic states, and are extrapolated from a smearing of 0.1 eV to none. PBEsol, RPBE and optB86b-vdW gave single points on the coarse mesh, with spin only where r²SCAN has moments and with those structures stretched to each one's own lattice, and take r²SCAN's correction for the mesh.", "search": "The potential found 18 forms and tried 76 paths between them. r²SCAN then made 16 relaxations, screened the saddles that could matter by single points, and made 6 climbing-image elastic bands, from bent starts. No saddle's vibrations were calculated. The search allows one vacancy, within 4.7 Å of the guest, and at most one host atom on a wrong site, so it leaves out clusters of vacancies. This is diffusion through the perfect lattice, while in a real film grain boundaries are often much faster.", "definitions": "The migration barrier is the highest saddle of the lowest path found on which the guest can travel without end, over the defect's lowest form. The pair has to travel as a whole, so the vacancy must also get round the guest, or leave it and come back. A binding energy is positive where the two attract. The activation energies are the highest saddle over the lone guest on its site, with and without the cost of making the vacancy, and hold at low temperature while few guests are paired. But where a vacancy costs less than the binding energy, most guests on these sites are paired in equilibrium, so the one with equilibrium vacancies counts from the pair, and equals the migration barrier. Clusters aren't allowed for. A guest that prefers another sort of site has to pay that difference too. A removed host atom goes to a reservoir at either of two limits. Each is where the host meets that pure element (body-centred cubic Mo; face-centred cubic Al) or, if that comes first, where the other element's vacancies cost nothing. Each method has its own limits, which are named as in r²SCAN. These are outer bounds, which ignore antisites, the host's other compounds and any that the guest would form. A relaxation volume is by how much the defect would swell a free crystal, and directions are on the conventional cell's three axes.", "known_errors": "Against measurements, the main method's activation energies with equilibrium vacancies, taken at a pure element's chemical potential or midway between the two and not at these records' narrower limits, were 51% off on average (2.25 eV, and at worst 101% too high, for Mo in MoSi₂) for 10 cases in TiC, ZrC, NbC, NiAl, MoSi₂, TiSi₂, CoSi₂ and TiN, and 9 were too high. That misses our mark for the values. The other functionals erred alike. The cell's size and the search's limits explain a part. The rest, which wasn't tested, is probably that real samples are off stoichiometry, and diffuse by clusters of defects or along boundaries. So diffusion in a real film may be many decades faster. The barrier wasn't checked apart from the other terms. In tests, a final mesh 1.6 times as dense moved 9 barriers by 0.01 eV on average (0.4% of their size, and 0.03 eV at most), and 21 vacancies' formation energies by 0.03 eV on average (1.4% of their size, and 0.13 eV at most). Cells of twice the size moved 14 barriers by 0.09 eV on average (3.0% of their size, and 0.39 eV at most), and 12 vacancies' formation energies by 0.07 eV on average (2.3% of their size, and 0.29 eV at most). VASP in our DFT code's place moved 7 barriers by 0.01 eV on average (0.3% of their size, and 0.02 eV at most), and 4 vacancies' formation energies by 0.01 eV on average (0.3% of their size, and 0.02 eV at most). The search can miss a lower path or form. Of 53 routes that a test searched again, twice as hard and with other potentials, 4 ended with a saddle or a resting form over 0.1 eV lower, and 2 with one that much higher, by up to 23% of the barrier. Binding energies are less sure in proportion. The denser mesh moved 7 of them by 0.03 eV on average (9% of their size, and 0.06 eV at most), and the larger cells moved 10 by 0.04 eV (10%, and 0.14 eV at most).", "doubts": ["Some of these results are doubtful; see the notes after them."], "host": {"name": "Mo₃Al", "structure": "Cr₃Si type (A15)", "space_group": "Pm-3n (223)", "r²SCAN lattice constants, Å": [4.947, 4.947, 4.947], "r²SCAN bulk modulus, GPa": 235, "supercell": "128 sites, at least 13.99 Å from their images", "formation energy, eV per atom": {"r²SCAN": -0.26, "PBEsol": -0.24, "RPBE": -0.23, "optB86b-vdW": -0.23}, "r²SCAN mean Bader charges, e": {"Mo": -0.39, "Al": 1.17}, "r²SCAN chemical potentials, in eV from the pure elements'": {"Mo-rich": {"Mo": 0.0, "Al": -1.03}, "Al-rich": {"Mo": -0.34, "Al": 0.0}}}, "values": {"migration barrier, eV": {"r²SCAN": 3.36, "PBEsol": 2.95, "RPBE": 2.94, "optB86b-vdW": 2.87}, "vacancy's formation energy, eV": {"against pure Mo": {"r²SCAN": 3.36, "PBEsol": 3.35, "RPBE": 3.05, "optB86b-vdW": 3.2}, "Mo-rich": {"r²SCAN": 3.36, "PBEsol": 3.35, "RPBE": 3.05, "optB86b-vdW": 3.2}, "Al-rich": {"r²SCAN": 3.02, "PBEsol": 3.03, "RPBE": 2.74, "optB86b-vdW": 2.9}}, "activation energy with equilibrium vacancies, eV": {"Mo-rich": {"r²SCAN": 6.33, "PBEsol": 6.33, "RPBE": 5.83, "optB86b-vdW": 6.05}, "Al-rich": {"r²SCAN": 5.98, "PBEsol": 6.01, "RPBE": 5.53, "optB86b-vdW": 5.75}}, "binding energy of the lowest pair, eV": {"r²SCAN": 0.39, "PBEsol": -0.03, "RPBE": 0.15, "optB86b-vdW": 0.02}, "activation energy at a fixed concentration of vacancies, eV": {"r²SCAN": 2.96, "PBEsol": 2.99, "RPBE": 2.78, "optB86b-vdW": 2.85}, "r²SCAN binding energy of a pair 4.63 Å apart, partly with the quicker settings, eV": 0.01, "the path's highest hop that moves the guest": {"in which": "the guest moves 3.18 Å", "its top over the lowest pair, eV": {"r²SCAN": 2.5, "PBEsol": 2.48, "RPBE": 2.28, "optB86b-vdW": 2.35}}, "directions": "That barrier is for travel along [0 1 0] or any equivalent. A vacancy that goes further than 4.7 Å from the guest wasn't tried, and might open more directions at that barrier.", "migration barrier in all three dimensions (an upper bound), eV": {"r²SCAN": 3.41, "PBEsol": 2.95, "RPBE": 2.94, "optB86b-vdW": 2.87}, "agreement": "r²SCAN, PBEsol, RPBE and optB86b-vdW put the migration barrier from 2.87 to 3.36 eV, a spread of 15% of r²SCAN's value."}, "rates": {"about": "Each is log₁₀ of a rate in s⁻¹, as ν exp(−E/kT) with that functional's energy. ν is 4.2 THz, the frequency in a sine-shaped well of the limiting hop's r²SCAN height, length and mass. That leaves out the entropy and the number of equivalent hops, which can add two or more decades, and an error of 0.1 eV is 0.75 decades at 400 °C.", "one pair's passages over the highest saddle": {"100 °C": {"r²SCAN": -32.7, "PBEsol": -27.3, "RPBE": -27.1, "optB86b-vdW": -26.1}, "400 °C": {"r²SCAN": -12.5, "PBEsol": -9.5, "RPBE": -9.4, "optB86b-vdW": -8.9}, "800 °C": {"r²SCAN": -3.1, "PBEsol": -1.3, "RPBE": -1.2, "optB86b-vdW": -0.9}}}, "the lowest form, in r²SCAN": {"form": "The guest is on a site of Mo, 0.13 Å from its centre. Empty site: Mo (2.3 Å from the guest).", "guest's nearest atoms' distances, Å": {"Mo": [2.59, 3.01, 3.01, 3.02, 3.02, 3.07, 3.07, 3.07, 3.07], "Al": [2.67, 2.67, 2.79, 2.79]}, "guest's Bader charge, e": 0.2, "guest's Bader volume, Å³": 14.7, "guest's moment, μB": 3.46, "relaxation volume, Å³": -4.3, "atoms around the guest (x y z from it, Å)": "Mo 2.59 0.00 0.00; Al -1.16 0.00 -2.41; Al -1.15 0.00 2.41; Al 1.35 2.44 0.00; Al 1.35 -2.45 0.00; Mo -1.09 2.52 -1.23; Mo -1.09 2.52 1.23; Mo -1.09 -2.53 -1.23; Mo -1.09 -2.53 1.23; Mo 1.35 1.23 -2.47; Mo 1.35 -1.23 -2.46; Mo 1.35 -1.23 2.47; Mo 1.35 1.23 2.47"}, "the highest saddle, in r²SCAN": {"on a hop in which": "an atom of Mo moves 3.11 Å", "that atom's nearest atoms' distances, Å": {"Mo": [2.39, 2.66], "Mn": [2.45], "Al": [2.48, 2.52]}, "guest's nearest atoms' distances, Å": {"Mo": [2.45, 2.46, 2.91, 2.93, 2.95, 2.98, 3.06, 3.07], "Al": [2.62, 2.68, 2.84, 2.92]}, "guest's Bader charge, e": -0.04, "guest's Bader volume, Å³": 13.9, "guest's moment, μB": 2.93, "relaxation volume, Å³": -2.2, "guest's moment in the other methods, μB": {"PBEsol": 1.44, "RPBE": 2.16, "optB86b-vdW": 1.7}, "atoms around the guest (x y z from it, Å)": "Mo -1.89 -1.39 -0.68; Mo 2.45 -0.17 -0.01; Al 1.23 2.31 -0.01; Al -1.29 -0.18 2.35; Al 1.11 -2.61 -0.04; Mo -1.24 2.33 -1.24; Al -1.21 -0.04 -2.65; Mo -1.23 2.35 1.24; Mo 1.20 1.07 2.47; Mo 1.24 1.09 -2.49; Mo 1.17 -1.38 -2.47; Mo 1.20 -1.40 2.45; Mo -1.31 -2.73 1.22"}, "path": {"about": "Energies here are r²SCAN's with the quicker settings, over form A, which is the lowest with the final ones. These hops can be repeated without end, and each round advances the guest by 2.47 Å along [0 1 0] on average.", "forms": {"A": {"energy, eV": 0.0, "form": "The guest is on a site of Mo, 0.13 Å from its centre. Empty site: Mo (2.3 Å from the guest)."}, "B": {"energy, eV": 0.19, "form": "The guest is on a site of Mo, 0.09 Å from its centre. Empty site: Mo (3.1 Å from the guest)."}}, "hops": [{"from": "A", "to": "B", "in which": "an atom of Mo moves 3.11 Å", "top, eV": 3.32}, {"from": "B", "to": "B", "in which": "the guest moves 3.18 Å", "top, eV": 2.51}, {"from": "B", "to": "A", "in which": "an atom of Mo moves 3.11 Å", "top, eV": 3.32}]}, "notes_on_the_results": {"doubts": ["A host atom's hop limits the path, and atoms can take wrong sites well under its top. Cycles with two host atoms on wrong sites weren't tried, so the barrier is an upper bound."]}, "run_times": ["r²SCAN relaxation of the perfect supercell, in our DFT code (128 atoms): 73 s on 16 vCPUs (AMD EPYC).", "r²SCAN single points at the full cutoff, on the fine mesh with a search for lower electronic states, and on the coarse mesh, in our DFT code, 7 runs (127 to 128 atoms): 36 to 47 s each on one H100.", "single points in PBEsol, RPBE, optB86b-vdW, in our DFT code, 4 runs (127 to 128 atoms): 13 to 124 s each on one H100.", "relaxations of a reference crystal or molecule in each functional, in our DFT code, 8 runs (1 to 8 atoms): 6 to 33 s each on 8 vCPUs (AMD EPYC, Intel Xeon).", "a search for forms and paths with the learned potential PET-MAD-S 1.6, which only proposes structures (127 atoms): 1,676 s on 8 vCPUs (AMD EPYC).", "a stretch of the search for the lowest path, which is many r²SCAN relaxations and elastic bands, in our DFT code (127 atoms): 408 s on one H100.", "a search for single sites' forms with the learned potential PET-MAD-S 1.6, which only proposes structures, 2 runs (127 to 128 atoms): 72 to 300 s each on 4 vCPUs (AMD EPYC, Intel Xeon).", "r²SCAN relaxations of one site, in our DFT code, 2 runs (127 to 128 atoms): 239 to 572 s each on 8 vCPUs (AMD EPYC, AMD EPYC 9755)."]}